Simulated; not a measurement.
{"formula": "GeIrTe", "space_group": "P2_1/c", "property": "effective masses", "method": {"name": "r²SCAN without spin–orbit coupling or phonons, as the bare bands' conductivity masses, averaged over each edge's carriers at 300 K", "program": "The DFT code and BoltzTraP2 26.3.1", "known_error": "In our tests against HSE06 with spin–orbit coupling, r²SCAN's mean masses were 8% off for the electrons of 12 semiconductors and 13% off for the holes of nine, which were mostly too light."}, "notes": ["A carrier's mass is the harmonic mean over directions.", "The distance to the next band is the least at one k-point, among the states within 0.1 eV of the edge.", "Coordinates of k are in the reciprocal axes of the conventional cell."], "caution": "The crystal's structure or ground state is in some doubt; see the notes after the results.", "values": {"electron_mass_mₑ": 0.5, "electron_masses_by_direction_mₑ": {"at 3° from [10−1]": 0.42, "along b": 0.43, "at 3° from [101]": 0.75}, "electron_density_of_states_mass_mₑ": 0.92, "effective_density_of_conduction_states_at_300_K_per_cm3": 2.2e+19, "conduction_bottom_at": "zone-boundary point k = (0.5, 0.5, −0.5)", "distance_to_the_next_conduction_band_eV": 0.0, "hole_mass_mₑ": 0.38, "hole_masses_by_direction_mₑ": {"at 8° from c": 0.19, "along b": 0.5, "at 8° from the normal to the bc plane": 1.8}, "hole_density_of_states_mass_mₑ": 0.84, "effective_density_of_valence_states_at_300_K_per_cm3": 1.9e+19, "valence_top_at": "near k = (0.08, 0, 0.37)", "distance_to_the_next_valence_band_eV": 0.39}, "structure": {"cell": {"a": 6.438, "b": 6.381, "c": 6.502, "beta": 114.48}, "sites": [["Ge", "4e", 0.1467, 0.1492, 0.3328], ["Ir", "4e", 0.2194, 0.0087, 0.7076], ["Te", "4e", 0.3404, 0.6218, 0.6352]], "relaxed_in": "r²SCAN", "starting_structure": "a calculated one from the Alexandria database"}, "ground_state": {"method": "r²SCAN", "program": "dft", "energy_above_hull_meV_per_atom": 0, "magnetic_order": "none"}, "notes_on_the_results": {"notes": ["Two bands meet at the conduction bottom.", "The remaining notes are on the crystal's structure and ground state.", "Learned potentials relaxed some other structures of this formula and put them higher, and DFT didn't calculate them, so one may still be lower.", "Without spin–orbit coupling, a narrow gap in r²SCAN of a compound of Sb, Te, Hg or Tl can be too wide as well as too narrow."]}, "run_times": {"this_property": ["r²SCAN single point with band energies, 6 runs (12 atoms, 96 k-points): from 12 s (bands at 75 k-points) to 24 s (bands at 320 k-points) on 16 vCPUs (AMD EPYC), summing to 1.9 min.", "r²SCAN single point with band energies (12 atoms, 96 k-points, bands at 1 k-point): 11 s on 4 vCPUs (AMD EPYC).", "BoltzTraP2, band interpolation and Boltzmann transport (12 atoms, 4 bands, 633 irreducible k-points): 28 s on 4 vCPUs (Intel Xeon).", "Together these used 32 vCPU-minutes."]}}